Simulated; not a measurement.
{"material": "amorphous W₈₀N₂₀", "nominal_atomic_percent": {"N": 20, "W": 80}, "how_its_cells_were_made": "The learned potential PET-MAD-S 1.6 cooled 6 melts of about 100 atoms (starting temperature 4400 to 4500 K) at 98 to 860 K/ps, with its pressure corrected to DFT's, to 45% of their starting temperature, and then to 300 K in a few ps. VASP, in r²SCAN at one k-point, without spin, then relaxed each glass's atoms and volume at 0 K. Springs keep nitrogen atoms from pairing while a cell is hot, so a real melt might lose that nitrogen as gas. So fast a quench leaves more disorder than a real glass has, and the composition may really crystallise or unmix.", "cells": 6, "density": {"method": "The volume that VASP's r²SCAN gave after the learned potential's quench.", "known_error": "Against 31 measured amorphous metals it was 3% high on average, and its root-mean-square error in a change was 9%.", "g_per_cm3": 17.1}, "resistivity": {"method": "Calculated by the Kubo–Greenwood formula, in r²SCAN without spin, by our plane-wave PAW DFT code, at 500 eV on a shifted 3×3×3 mesh. The formula's delta function is broadened to a half-width of 0.1 eV at 1/e of its height. The cells' conductivities are averaged over the axes and then over the cells. The structure is VASP's relaxed one, with no thermal motion, so the temperature enters only by the Fermi function. Spin–orbit coupling, localisation beyond the cell, and a real sample's impurities, voids and surfaces are left out.", "known_error": "It narrowly missed our bar on 93 measured amorphous metals with under 40% of Mn, Fe and Co. It was about 10% low on average, and the root-mean-square error of the logarithm was 26% (32% among films), against 53% for one constant. By a split made afterwards, the 71 that are based on transition metals give 21% against 28%, with 83% of clearly different pairs in the right order, where our bar is 85%. All ten that measure over 300 µΩ cm came out at 0.4 to 0.7 of that. Only one of the 93 held nitrogen, and none was a boride or phosphide of an early transition metal.", "numerical_tests": "In tests on other cells, a 4×4×4 mesh moved seven resistivities by −2 to +7%. In PBEsol, 200 atoms moved three glasses' by about 1%, and raised a better conductor's by 19%. Our own sum on VASP's matrix elements agreed within 3% in three cells, in r²SCAN and PBEsol.", "cautions": ["Some of these results are doubtful; see the notes after them."], "at_300_k_microohm_cm": 170.0, "its_standard_error_over_the_cells": 3.0, "by_cell_microohm_cm": {"1": 171.0, "2": 170.0, "3": 166.0, "4": 184.0, "5": 164.0, "6": 169.0}, "at_other_broadenings_microohm_cm": {"0.05 eV": 172.0, "0.2 eV": 164.0, "0.4 eV": 155.0}, "notes_on_the_results": {"cautions": ["In cells 1, 2, 3, 4 and 5, the program found no broadening at which the conductivity is level at 300 K.", "Among the checked alloys that were calculated at 100 to 200 µΩ cm, one constant did as well as this method (22%), so a small difference from another such alloy may not be real."]}}, "thermal_conductivity": {"method": "The electrons' part is from the same Kubo–Greenwood sums, in r²SCAN without spin, by our plane-wave PAW DFT code. The vibrations' part is by the harmonic theory of Allen and Feldman, in r²SCAN without spin, by our plane-wave PAW DFT code. That relaxed the atoms of cells 1 and 2 again, and found the force constants by perturbation theory, at 500 eV and Γ with the levels smeared by 0.2 eV. They were interpolated to 4×4×4 wavevectors, and the theory's delta function was given a standard deviation of 0.51 to 0.52 meV. The structure is frozen at every temperature. Anharmonicity and the long free paths of sound waves are left out.", "known_error": "It failed our check on 17 totals from laboratories, with a root-mean-square error of the logarithm of 44%, against 42% for a guess from one resistivity for all. Without one paper's three Fe–Sn films, whose values are indirect, those are 27 and 39%. By a split made afterwards, the seven non-magnetic ones, all bulk glasses of Zr or Pd, give 9 and 15%, but are too few to judge by. The electrons' part has the resistivity's error. In five non-magnetic glasses the vibrations' part was 0.4 to 0.8 of what the measured total leaves after the Wiedemann–Franz law. Only room temperature was compared.", "total_at_300_k_w_per_m_k": 4.83, "electrons_part_at_300_k_w_per_m_k": 4.25, "their_lorenz_number_v2_per_k2": 2.41e-08, "vibrations_part_at_300_k_w_per_m_k": 0.59, "total_by_temperature_w_per_m_k": {"100 K": 1.92, "150 K": 2.68, "200 K": 3.4, "250 K": 4.11, "300 K": 4.83, "400 K": 6.31, "500 K": 7.83, "600 K": 9.4}}, "thermopower": {"method": "The same Kubo–Greenwood sums, in r²SCAN without spin, by our plane-wave PAW DFT code.", "known_error": "It isn't converged in the mesh or the broadening, and halving or doubling that flipped its sign in about a third of 270 alloys. In three papers' nine glasses, eight of them based on Ca or Ga, its sign was right, and its root-mean-square error was 4 µV/K, against 6 for guessing zero. It didn't follow their changes with composition.", "at_300_k_microvolt_per_k": -2.2, "its_standard_error_over_the_cells": 0.7, "at_other_broadenings_microvolt_per_k": {"0.05 eV": -1.4, "0.2 eV": -1.6}}, "density_of_states": {"method": "Our sums over the same levels, in r²SCAN without spin, by our plane-wave PAW DFT code, each broadened by exp(−x²/s²) with s = 0.15 eV, and counting both spins.", "known_error": "It wasn't checked against measurements. A measured Sommerfeld coefficient is larger than the bare one, by the electrons' coupling to vibrations and spins.", "at_the_fermi_level_per_ev_and_atom": 0.53, "bare_sommerfeld_coefficient_mj_per_k2_and_mole_of_atoms": 1.2, "by_depth_below_the_fermi_level_per_ev_and_atom": {"0.5 eV": 0.6, "1 eV": 0.68, "1.5 eV": 0.75, "2 eV": 0.84, "2.5 eV": 0.91, "3 eV": 0.96, "3.5 eV": 0.89, "4 eV": 0.73, "4.5 eV": 0.66, "5 eV": 0.58, "5.5 eV": 0.43, "6 eV": 0.37, "6.5 eV": 0.41, "7 eV": 0.46, "7.5 eV": 0.47, "8 eV": 0.44}}, "thermodynamics": {"method": "Our harmonic sums over the modes of cells 1 and 2, in r²SCAN without spin, by our plane-wave PAW DFT code, at constant volume and with no part for electrons or spins.", "known_error": "They weren't checked against measurements. They leave out anharmonicity, expansion, the glass transition and the configurational entropy.", "heat_capacity_j_per_g_k": {"100 K": 0.0979, "150 K": 0.12, "200 K": 0.133, "250 K": 0.142, "300 K": 0.148, "400 K": 0.155, "500 K": 0.158, "600 K": 0.161}, "vibrational_entropy_at_300_k_j_per_k_and_mole_of_atoms": 32.0, "zero_point_energy_mev_per_atom": 40.5}, "notes_on_the_results": {"remarks": ["2 of the 6 melts showed Bragg peaks at first, and ended amorphous only when cooled again, faster."]}, "run_times": ["r²SCAN ground state and Kubo–Greenwood sums in our DFT code, 6 runs (100 atoms): 194 to 245 s each on 16 vCPUs (AMD EPYC).", "r²SCAN relaxation, perturbation theory and Allen–Feldman sums in our DFT code, 2 runs (100 atoms): 607 to 687 s each on 16 vCPUs (AMD EPYC)."]}